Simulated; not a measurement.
{"formula": "CaV4O8", "space_group": "Cm", "property": "infrared spectrum", "method": {"name": "r²SCAN+U (U = 1 eV on V), from the harmonic vibrations at Γ and the Born charges, with those charges from Berry phases, and with the electronic permittivity in HSE06", "program": "dft", "known_error": "In our tests of r²SCAN on 200 measured infrared and Raman lines of 41 crystals, half of the frequencies were within 1.6% and nine in ten within 7%, soft ones worst, but no intensity was compared with a measurement; none of those tests was on a magnet."}, "notes": ["In our tests HSE06's electronic permittivity was 5% below the measured one in MnO, and 7 to 25% below PBEsol+U's in four oxides.", "By symmetry, the optical modes are 24A′ + 12A″, seen in both Raman and infrared spectra.", "Only a few kinds of bond are examined in naming a mode's motion, so it may also stretch others.", "The lines are at their harmonic, transverse frequencies. Stability away from Γ wasn't calculated. Intensities are areas, averaged over directions and for a mole of the formula as it's written. A relative one has the largest as 100. Brackets give the direction of the field that is absorbed. Only the main shares of the kinetic energy are given.", "The remaining notes are on the crystal's structure and ground state.", "In our tests on oxides, the gap in r²SCAN with a U missed measured ones by 0.5 eV on average, and was about as often too wide as too narrow.", "r²SCAN+U can choose the wrong magnetic order, or give one to a crystal that really has none."], "caution": "Some of these results are doubtful; see the notes after them.", "structure": {"cell": {"a": 13.372, "b": 3.05, "c": 9.627, "beta": 132.2}, "sites": [["Ca", "2a", 0, 0, 0], ["V", "2a", 0.0711, 0, 0.7315], ["V", "2a", 0.2614, 0, 0.4063], ["V", "2a", 0.576, 0, 0.421], ["V", "2a", 0.7708, 0, 0.0886], ["O", "2a", 0.2099, 0, 0.5372], ["O", "2a", 0.2714, 0, 0.9575], ["O", "2a", 0.2433, 0, 0.1955], ["O", "2a", 0.5843, 0, 0.6204], ["O", "2a", 0.5657, 0, 0.8818], ["O", "2a", 0.6105, 0, 0.247], ["O", "2a", 0.8758, 0, 0.529], ["O", "2a", 0.9507, 0, 0.282]], "relaxed_in": "r²SCAN+U (U = 1 eV on V)", "starting_structure": "a calculated one from the Materials Project"}, "values": {"infrared_active_lines": 36, "strongest_line_cm-1": 456, "its_intensity_km_per_mol": 2318, "total_intensity_km_per_mol": 15733, "highest_polar_longitudinal_frequency_cm-1": 792, "lines": [{"frequency_cm-1": 106, "symmetry": "A″ (∥ b)", "relative_intensity": 6, "raman_active": true, "kinetic_energy": "V 69%, Ca 19%"}, {"frequency_cm-1": 128, "symmetry": "A′ (⊥ b)", "relative_intensity": 0, "raman_active": true, "kinetic_energy": "V 47%, Ca 37%, O 16%"}, {"frequency_cm-1": 141, "symmetry": "A″ (∥ b)", "relative_intensity": 0, "raman_active": true, "kinetic_energy": "Ca 57%, V 34%"}, {"frequency_cm-1": 153, "symmetry": "A′ (⊥ b)", "relative_intensity": 8, "raman_active": true, "kinetic_energy": "Ca 46%, V 45%"}, {"frequency_cm-1": 156, "symmetry": "A″ (∥ b)", "relative_intensity": 11, "raman_active": true, "kinetic_energy": "V 68%, O 29%"}, {"frequency_cm-1": 157, "symmetry": "A′ (⊥ b)", "relative_intensity": 0, "raman_active": true, "kinetic_energy": "O 58%, V 25%, Ca 17%"}, {"frequency_cm-1": 182, "symmetry": "A″ (∥ b)", "relative_intensity": 2, "raman_active": true, "kinetic_energy": "V 85%"}, {"frequency_cm-1": 204, "symmetry": "A′ (⊥ b)", "relative_intensity": 5, "raman_active": true, "kinetic_energy": "Ca 46%, O 41%"}, {"frequency_cm-1": 226, "symmetry": "A′ (⊥ b)", "relative_intensity": 0, "raman_active": true, "kinetic_energy": "O 54%, V 45%"}, {"frequency_cm-1": 271, "symmetry": "A′ (⊥ b)", "relative_intensity": 9, "raman_active": true, "kinetic_energy": "V 54%, O 42%"}, {"frequency_cm-1": 295, "symmetry": "A′ (⊥ b)", "relative_intensity": 14, "raman_active": true, "kinetic_energy": "O 48%, V 42%"}, {"frequency_cm-1": 300, "symmetry": "A″ (∥ b)", "relative_intensity": 51, "raman_active": true, "kinetic_energy": "O 86%", "motion": "stretches V–O"}, {"frequency_cm-1": 303, "symmetry": "A′ (⊥ b)", "relative_intensity": 31, "raman_active": true, "kinetic_energy": "O 66%, V 33%"}, {"frequency_cm-1": 313, "symmetry": "A′ (⊥ b)", "relative_intensity": 8, "raman_active": true, "kinetic_energy": "O 48%, V 46%"}, {"frequency_cm-1": 342, "symmetry": "A′ (⊥ b)", "relative_intensity": 27, "raman_active": true, "kinetic_energy": "O 56%, V 43%"}, {"frequency_cm-1": 358, "symmetry": "A″ (∥ b)", "relative_intensity": 44, "raman_active": true, "kinetic_energy": "O 74%, V 26%", "motion": "stretches V–O"}, {"frequency_cm-1": 364, "symmetry": "A′ (⊥ b)", "relative_intensity": 2, "raman_active": true, "kinetic_energy": "V 62%, O 38%"}, {"frequency_cm-1": 392, "symmetry": "A″ (∥ b)", "relative_intensity": 3, "raman_active": true, "kinetic_energy": "O 88%", "motion": "stretches V–O"}, {"frequency_cm-1": 395, "symmetry": "A′ (⊥ b)", "relative_intensity": 15, "raman_active": true, "kinetic_energy": "O 82%, V 18%", "motion": "stretches V–O"}, {"frequency_cm-1": 398, "symmetry": "A″ (∥ b)", "relative_intensity": 0, "raman_active": true, "kinetic_energy": "O 99%", "motion": "stretches V–O"}, {"frequency_cm-1": 407, "symmetry": "A′ (⊥ b)", "relative_intensity": 89, "raman_active": true, "kinetic_energy": "O 76%, V 24%"}, {"frequency_cm-1": 424, "symmetry": "A′ (⊥ b)", "relative_intensity": 35, "raman_active": true, "kinetic_energy": "O 67%, V 32%"}, {"frequency_cm-1": 429, "symmetry": "A″ (∥ b)", "relative_intensity": 1, "raman_active": true, "kinetic_energy": "O 90%", "motion": "stretches V–O"}, {"frequency_cm-1": 435, "symmetry": "A′ (⊥ b)", "relative_intensity": 2, "raman_active": true, "kinetic_energy": "O 75%, V 24%", "motion": "stretches V–O"}, {"frequency_cm-1": 453, "symmetry": "A″ (∥ b)", "relative_intensity": 14, "raman_active": true, "kinetic_energy": "O 92%", "motion": "stretches V–O"}, {"frequency_cm-1": 456, "symmetry": "A′ (⊥ b)", "relative_intensity": 100, "raman_active": true, "kinetic_energy": "O 83%, V 17%", "motion": "stretches V–O"}, {"frequency_cm-1": 474, "symmetry": "A′ (⊥ b)", "relative_intensity": 26, "raman_active": true, "kinetic_energy": "O 81%, V 18%"}, {"frequency_cm-1": 475, "symmetry": "A″ (∥ b)", "relative_intensity": 43, "raman_active": true, "kinetic_energy": "O 84%, V 16%", "motion": "stretches V–O"}, {"frequency_cm-1": 516, "symmetry": "A′ (⊥ b)", "relative_intensity": 16, "raman_active": true, "kinetic_energy": "O 85%", "motion": "stretches V–O"}, {"frequency_cm-1": 523, "symmetry": "A′ (⊥ b)", "relative_intensity": 10, "raman_active": true, "kinetic_energy": "O 71%, V 27%"}, {"frequency_cm-1": 538, "symmetry": "A″ (∥ b)", "relative_intensity": 15, "raman_active": true, "kinetic_energy": "O 90%", "motion": "stretches V–O"}, {"frequency_cm-1": 576, "symmetry": "A′ (⊥ b)", "relative_intensity": 11, "raman_active": true, "kinetic_energy": "O 84%, V 16%", "motion": "stretches V–O"}, {"frequency_cm-1": 615, "symmetry": "A′ (⊥ b)", "relative_intensity": 1, "raman_active": true, "kinetic_energy": "O 90%", "motion": "stretches V–O"}, {"frequency_cm-1": 627, "symmetry": "A′ (⊥ b)", "relative_intensity": 71, "raman_active": true, "kinetic_energy": "O 80%, V 20%", "motion": "stretches V–O"}, {"frequency_cm-1": 685, "symmetry": "A′ (⊥ b)", "relative_intensity": 6, "raman_active": true, "kinetic_energy": "O 89%", "motion": "stretches V–O"}, {"frequency_cm-1": 710, "symmetry": "A′ (⊥ b)", "relative_intensity": 1, "raman_active": true, "kinetic_energy": "O 94%", "motion": "stretches V–O"}]}, "ground_state": {"method": "r²SCAN+U", "program": "dft", "energy_above_hull_meV_per_atom": 99, "magnetic_order": "antiferromagnetic", "kind_of_order_is_decided_in_this_method": false}, "notes_on_the_results": {"notes": ["For one entry of the Born tensor of the site O2, r²SCAN+U gives −0.47 e and HSE06 gives −2.59 e. So large a difference is rare in our runs, and either calculation's Born charges may be far off, as may any figure that rests on them.", "The second strongest line, at 407 cm⁻¹, is 89% as strong as the strongest, so a small error could make them change places.", "The Born charges, as means over directions and each element's atoms, are 2.64 for Ca, 3.73 for V and −2.19 for O. A line's dipole needn't follow from the mean Born charges, since their principal values run from 1.49 to 7.73 for V and from −4.68 to 1.75 for O.", "The remaining notes are on the crystal's structure and ground state.", "The crystal's relaxation moved far from the starting structure."]}, "run_times": {"this_property": ["r²SCAN+U finite-difference Γ-point phonons with their ground state (26 atoms, 150 k-points, spin-polarised): 3.3 h on 16 vCPUs (AMD EPYC).", "r²SCAN+U single point with Berry-phase polarisation, 53 runs (26 atoms, 432 k-points, spin-polarised): 6.2 to 18 min each on 32 vCPUs (AMD EPYC), summing to 9.5 h.", "HSE06 single point (26 atoms, 48 k-points, spin-polarised): 25 min on 16 vCPUs (AMD EPYC).", "HSE06 DFPT permittivity and Born charges with their ground state (26 atoms, 48 k-points, spin-polarised): 2.6 h on 32 vCPUs (AMD EPYC).", "Together these used 446 vCPU-hours."]}}